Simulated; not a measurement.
{"formula": "Eu2Mg(BO3)2", "space_group": "C2/m", "property": "relaxed structure and formation energy", "method": {"name": "r²SCAN", "program": "dft", "known_error": "On oxides and halides in our tests, it missed measured formation enthalpies by 0.07 eV per atom and volumes by 1% on average. Its competing phases and elements may have used any of our builds. Put on one zero, their energies agreed within 0.13 meV per atom in nine of ten, but about one magnetic run in fifty ended in another state."}, "notes": ["A learned potential took the relaxation's first steps, and DFT finished it. No distortion of lower symmetry was looked for, except any that an order of spins or orbitals brings, so the crystal may be unstable against one.", "The hull is built from a list of measured and predicted phases of these elements, in the same method. Most of those were relaxed by a learned potential and then loosely by DFT, which in a few left the potential's cell as it was.", "A label such as O1 counts that element's sites, in the structure's order.", "r²SCAN can make the volume of a compound of divalent Eu 5% too small.", "r²SCAN can choose the wrong magnetic order, or give one to a crystal that really has none."], "caution": "Some of these results are doubtful; see the notes after them.", "values": {"formation_energy_eV_per_atom": -3.006, "energy_above_hull_meV_per_atom": 0, "cohesive_energy_eV_per_atom": 6.23, "band_gap_eV": 0.6, "gap_is_direct": true, "least_direct_gap_eV": 0.6, "density_g_per_cm3": 5.98, "volume_Å3_per_atom": 11.25, "magnetic_order": "ferromagnetic", "kind_of_order_is_decided_in_this_method": true, "net_moment_μB_per_formula_unit": 14.0, "dimensions_of_bonding": 3, "is_polar": false, "nearest_neighbours_Å": {"B–O": 1.37, "Mg–O": 2.07, "Eu–O": 2.57}, "neighbours": {"Eu": "9 O at 2.57 to 2.72 Å, 4 B (2 at 2.99 and 2 at 3.04 Å), 1 Mg at 3.30 Å and 1 Eu at 3.31 Å [3 more O at 3.45 to 3.54 Å]", "Mg": "6 O (4 at 2.07 and 2 at 2.12 Å) [MgO₆ octahedron, angles 84 to 96°]", "B": "3 O (1 at 1.37 and 2 at 1.39 Å) and 4 Eu (2 at 2.99 and 2 at 3.04 Å)", "O1": "1 B at 1.37 Å, 1 Mg at 2.12 Å and 3 Eu (1 at 2.71 and 2 at 2.72 Å)", "O2": "1 B at 1.39 Å, 1 Mg at 2.07 Å and 3 Eu (1 at 2.57, 1 at 2.63 and 1 at 2.66 Å)"}, "lowest_mixture_of_other_formulas": [{"formula": "Eu12O3(BO3)8", "space_group": "P-62m", "share_of_atoms": 0.695, "formation_energy_eV_per_atom": -3.142, "structure_is_by_analogy": true}, {"formula": "Mg3(BO3)2", "space_group": "Pnnm", "share_of_atoms": 0.203, "formation_energy_eV_per_atom": -2.884, "structure_is_from": "the Materials Project"}, {"formula": "MgO", "space_group": "Fm-3m", "share_of_atoms": 0.071, "formation_energy_eV_per_atom": -2.973, "structure_is_from": "the Materials Project"}, {"formula": "EuB6", "space_group": "Pm-3m", "share_of_atoms": 0.031, "formation_energy_eV_per_atom": -0.55, "structure_is_from": "the Materials Project"}], "energy_above_that_mixture_meV_per_atom": -9}, "structure": {"cell": {"a": 9.037, "b": 5.139, "c": 6.088, "beta": 118.91}, "sites": [["Eu", "4i", 0.2082, 0, 0.6798], ["Mg", "2a", 0, 0, 0], ["B", "4i", 0.4368, 0, 0.2342], ["O", "4i", 0.2676, 0, 0.1612], ["O", "8j", 0.0243, 0.2686, 0.2689]], "relaxed_in": "r²SCAN", "before_relaxation": {"source": "a calculated one, made by putting other elements into a structure from the Materials Project or the Crystallography Open Database and relaxing it with the learned potential PET-OMat", "space_group": "C2/m", "cell": {"a": 9.098, "b": 5.175, "c": 6.165, "beta": 118.61}, "sites": [["Eu", "4i", 0.2098, 0, 0.6827], ["Mg", "2a", 0, 0, 0], ["B", "4i", 0.4384, 0, 0.2357], ["O", "4i", 0.2689, 0, 0.1608], ["O", "8j", 0.026, 0.2684, 0.2705]]}}, "notes_on_the_results": {"notes": ["Through its 9 O, Eu shares faces with 1 Eu and 1 Mg, edges with 4 Eu, 3 Mg and 3 B, and corners with 6 Eu and 3 B. Through its 6 O, Mg shares faces with 2 Eu, edges with 6 Eu, and corners with 6 B. Through its 3 O, B shares edges with 3 Eu, and corners with 3 Eu and 3 Mg.", "The formation energy is relative to distorted bcc Eu (antiferromagnetic in r²SCAN), hcp Mg, α-rhombohedral B and O₂ molecules.", "Learned potentials relaxed some other structures of this formula and put them higher, and DFT didn't calculate them, so one may still be lower. The nearest is in space group R-3m, and is estimated to lie about 15 meV per atom higher.", "The relaxed crystal is itself among the listed phases, one built by analogy with a form of Sr₂MgB₂O₆.", "Going by its formulas, the lowest mixture of competing phases holds more trivalent Eu than the crystal does. r²SCAN binds that ion too weakly, and so puts the crystal too low against that mixture.", "The band gap is direct, at Γ. Both edges of the gap belong to the majority spin. r²SCAN puts europium's filled 4f states too high, so the real gap may be much wider than r²SCAN's."]}, "run_times": {"relaxation_and_ground_state": ["r²SCAN single point, 6 runs (11 atoms, spin-polarised): from 14 s (72 k-points) to 33 s (144 k-points, light settings) on 4 vCPUs (Intel Xeon), summing to 2.2 min.", "r²SCAN single point, 14 runs (spin-polarised): from 4 s to 18 s (both of those: 22 atoms, 72 k-points, light settings) on 16 vCPUs, summing to 2.3 min.", "r²SCAN relaxation (11 atoms, 144 k-points, spin-polarised, 6 steps): 8 s on 16 vCPUs (AMD EPYC).", "r²SCAN single point with band energies, 2 runs (11 atoms, 360 k-points, spin-polarised): 15 s (bands at 5 k-points) and 16 s (bands at 283 k-points) on 16 vCPUs (AMD EPYC).", "Together these used 56 vCPU-minutes."]}}